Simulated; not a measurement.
{"formula": "Y3FeC3", "space_group": "Cmcm", "property": "relaxed structure and formation energy", "method": {"name": "r²SCAN", "program": "dft", "known_error": "On magnetic metals in our tests, it missed measured formation enthalpies by 0.08 eV per atom and volumes by 2% on average. Its competing phases and elements may have used any of our builds. Put on one zero, their energies agreed within 0.13 meV per atom in nine of ten, but about one magnetic run in fifty ended in another state."}, "notes": ["A learned potential took the relaxation's first steps, and DFT finished it. No distortion of lower symmetry was looked for, except any that an order of spins or orbitals brings, so the crystal may be unstable against one.", "The hull is built from a list of measured and predicted phases of these elements, in the same method. Most of those were relaxed by a learned potential and then loosely by DFT, which in a few left the potential's cell as it was.", "In our tests the cohesive energies of 22 transition metals missed by 0.4 eV per atom on average, and a compound carries its elements' errors in proportion.", "The states at the Fermi level are averaged over about 0.1 eV.", "A label such as Y1 counts that element's sites, in the structure's order.", "The formation energy is relative to hcp Y (ferromagnetic in r²SCAN, unlike the real metal; the moments lower that metal by about 40 meV per Y atom), ferromagnetic bcc Fe and graphite.", "Our list of phases has no other structure of this formula, so none was compared.", "r²SCAN puts the magnetic metals Cr, Fe and Co too low in energy beside many of their compounds, so one that has been made can seem unstable, most of all where that element is among its competing phases. In our tests, the formation energies of CoSb, Co₂P, Zr₂Co, HfCo₂, FeGe, FeSi and Cr₃Si lay about 0.1 to 0.2 eV per atom above measured ones, but those of Pt's alloys with Cr or Fe (CrPt₃, FePt, FePt₃ and Fe₃Pt) lay about as far below.", "r²SCAN can give a metal moments that are too large, or that the real one lacks, and can choose the wrong order."], "values": {"formation_energy_eV_per_atom": -0.344, "energy_above_hull_meV_per_atom": 53, "cohesive_energy_eV_per_atom": 6.04, "band_gap_eV": 0.0, "states_at_fermi_level_per_eV_per_atom": 0.32, "unenhanced_sommerfeld_coefficient_mJ_per_K2_per_mol_of_atoms": 0.76, "density_g_per_cm3": 5.36, "volume_Å3_per_atom": 15.86, "magnetic_order": "antiferromagnetic", "kind_of_order_is_decided_in_this_method": true, "net_moment_μB_per_formula_unit": 0.0, "dimensions_of_bonding": 3, "is_polar": false, "nearest_neighbours_Å": {"Fe–C": 1.82, "Y–C": 2.4}, "neighbours": {"Y1": "5 C (1 at 2.40, 2 at 2.55 and 2 at 2.56 Å), 2 Fe at 3.23 Å and 10 Y at 3.32 to 3.53 Å", "Y2": "5 C at 2.44 to 2.69 Å, 3 Fe (1 at 3.07 and 2 at 3.22 Å) and 7 Y at 3.32 to 3.59 Å", "Fe": "3 C (1 at 1.82 and 2 at 1.83 Å) and 8 Y (2 at 3.07, 4 at 3.22 and 2 at 3.23 Å) [FeC₃ trigonal plane]", "C1": "1 Fe at 1.82 Å and 5 Y (1 at 2.40, 2 at 2.44 and 2 at 2.55 Å)", "C2": "1 Fe at 1.83 Å and 5 Y at 2.55 to 2.69 Å"}, "lowest_mixture_of_other_formulas": [{"formula": "Y12Fe5C15", "space_group": "P-62m", "share_of_atoms": 0.762, "formation_energy_eV_per_atom": -0.403, "structure_is_from": "Alexandria"}, {"formula": "Y2C", "space_group": "R-3m", "share_of_atoms": 0.214, "formation_energy_eV_per_atom": -0.418, "structure_is_from": "the Materials Project"}, {"formula": "Fe", "share_of_atoms": 0.024}], "energy_above_that_mixture_meV_per_atom": 53}, "structure": {"cell": {"a": 8.47, "b": 10.292, "c": 5.093}, "sites": [["Y", "4c", 0, 0.1083, 0.25], ["Y", "8g", 0.2119, 0.3793, 0.25], ["Fe", "4c", 0, 0.6983, 0.25], ["C", "4c", 0, 0.8755, 0.25], ["C", "8g", 0.1984, 0.6288, 0.25]], "relaxed_in": "r²SCAN", "before_relaxation": {"source": "a calculated one from the Alexandria database", "space_group": "Cmcm", "cell": {"a": 8.47, "b": 10.311, "c": 5.081}, "sites": [["Y", "4c", 0, 0.1074, 0.25], ["Y", "8g", 0.2123, 0.3788, 0.25], ["Fe", "4c", 0, 0.6985, 0.25], ["C", "4c", 0, 0.8753, 0.25], ["C", "8g", 0.1966, 0.6298, 0.25]]}}, "notes_on_the_results": {"notes": ["Through its 5 C, Y1 shares edges with 8 Y, and corners with 4 Y (Y–C–Y 78 to 172°) and 5 Fe. Through its 5 C, Y2 shares edges with 7 Y and 1 Fe, and corners with 6 Y (Y–C–Y 78 to 178°) and 3 Fe. Through its 3 C, Fe shares edges with 2 Y, and corners with 11 Y."]}, "run_times": {"relaxation_and_ground_state": ["The learned potential PET-OMat, first guess at the structure, which DFT may not use (14 atoms): 11 s on 4 vCPUs (AMD EPYC).", "r²SCAN single point, 5 runs (14 atoms): from 12 s (180 k-points, light settings) to 27 s (128 k-points, spin-polarised, light settings) on 4 vCPUs (AMD EPYC), summing to 1.7 min.", "r²SCAN single point, 16 runs (spin-polarised): from 9 s (14 atoms, 180 k-points, light settings) to 61 s (28 atoms, 90 k-points, light settings) on 16 vCPUs, summing to 6.3 min.", "r²SCAN relaxation, 2 runs (14 atoms, 192 k-points, spin-polarised): 24 s (6 steps) and 25 s (5 steps) on 16 vCPUs (AMD EPYC).", "r²SCAN single point with band energies (14 atoms, 384 k-points, bands at 180 k-points, spin-polarised): 40 s on 16 vCPUs (AMD EPYC).", "Together these used 2.2 vCPU-hours."]}}